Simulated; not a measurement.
{"formula": "Ga2AlN3", "space_group": "Imm2", "property": "point defect", "of": {"defect": "Al on Ga's site"}, "method": {"name": "r²SCAN supercell at one k-point, searched from several starting structures in PBEsol, corrected for its size, and set against HSE06's band edges", "program": "VASP 6.6.1, with our DFT code for the band edges and the permittivity, and pydefect 0.10.1 for the correction", "known_error": "This sort of defect wasn't checked systematically, but donors' levels deeper than 0.1 eV were 0.4 eV from measured ones on average, and anion vacancies' 0.6 eV; formation energies were 0.5 eV off for Schottky and Frenkel pairs, nearly all in halides, and a like calculation of neutral oxygen vacancies was 0.8 eV off."}, "notes": ["An electron that might trap itself beside it wasn't sought. Only the nearest neighbours are listed, so longer bonds may be left out. HSE06 often makes so wide a gap too narrow, by a few tenths of an eV or, in the widest, by over 2 eV, so levels may lie further from one edge or both than is given, and one just inside the true gap may be missed. The edges' error also passes into the formation energies of charged states, and of those with a shallow or localised carrier.", "The remaining notes are on the crystal's structure and ground state.", "The gap in r²SCAN is typically 20 to 30% too narrow, by our tests."], "caution": "Some of these results are doubtful; see the notes after them.", "structure": {"cell": {"a": 3.151, "b": 9.453, "c": 4.451}, "sites": [["Ga", "4d", 0, 0.3341, 0], ["Al", "2a", 0, 0, 0.0011], ["N", "2b", 0, 0.5, 0.7377], ["N", "4d", 0, 0.1627, 0.7565]], "relaxed_in": "r²SCAN", "starting_structure": "a calculated one from the Alexandria database"}, "values": {"host_band_gap_eV": 3.77, "stable_charges": [0], "transition_levels": [], "formation_energy_with_fermi_level_at_valence_band_top_eV": {"0": -0.04}, "formation_energy_with_fermi_level_in_mid_gap_eV": -0.04, "growth_for_these_energies": {"favours_the_defect": "most", "chemical_potentials_from_elements_at_0_K_eV": {"Al": -1.96, "Ga": 0.0}, "in_equilibrium_with": ["the phases into which the crystal would decompose, in its place", "solid AlN from the Materials Project", "solid GaN from the Materials Project"]}}, "ground_state": {"method": "r²SCAN", "program": "our DFT code", "energy_above_hull_meV_per_atom": 13, "magnetic_order": "none"}, "notes_on_the_results": {"notes": ["Charges from +2 to −2 were calculated, in a supercell of 72 atoms whose images lie 9.5 Å apart. There, at one mean-value k-point, away from Γ, VASP relaxed 16 defect structures with PBEsol, and then, with r²SCAN, the best at each charge that the defect held. A relaxation stops, often at its first step in the second functional, once it is predicted to gain under 4 meV more in the first or 8 meV in the second, and that gain is counted. One that runs out of steps may have up to 50 meV left. The size correction (after Kumagai and Oba) uses a static permittivity of 9.2.", "Aligned by the mean electrostatic potential, HSE06's valence-band top lies 0.60 eV below r²SCAN's, and its conduction-band bottom 0.22 eV above r²SCAN's, whose gap is 2.95 eV with the supercell's settings. Unless it is said below, a deep level stays put while those edges move, so its depth changes by that edge's shift.", "The defect is neutral at every Fermi level, with no level in the gap.", "At a charge of 0, it has 4 N at 1.88 Å, where Ga had 4 N at 1.95 Å.", "These energies put the crystal 13 meV per atom above its competing phases of other formulas, which is within the functional's error, so it is taken as level with them, which narrows the chemical potentials' range or fixes them.", "With the Fermi level at the valence-band top, the formation energy is 2.15 eV at a charge of +2. By these runs that charge is never stable, and in a larger cell the defect may not keep it.", "N₂ is taken as no richer than at 1000 K and 1 bar, and all else is at 0 K. When neutral it costs about nothing, so it mixes freely with the host."]}, "run_times": {"this_property": ["Our DFT code, r²SCAN single point (6 atoms, 135 k-points): 6 s on 4 vCPUs (Intel Xeon Platinum 8488C).", "Our DFT code, HSE06 single point (6 atoms, 135 k-points): 12 s on 16 vCPUs (AMD EPYC).", "Our DFT code, r²SCAN single point with band energies (6 atoms, 243 k-points, bands at 4 k-points): 9 s on 4 vCPUs (Intel Xeon Platinum 8175M).", "Our DFT code, r²SCAN DFPT Γ-point phonons, permittivity and Born charges with their ground state (6 atoms, 240 k-points, further k-points of its own for the field's response): 40 s on 4 vCPUs (Intel Xeon 6975P-C).", "pydefect, finite-size charge corrections, 15 runs: 2 to 3 s each on 4 vCPUs, summing to 33 s.", "Its runs, timed or not, include those on the perfect crystal, and any on an element, but not those behind its hull of competing phases."]}}